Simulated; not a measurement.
{"material": "amorphous SiO₂/largely crystalline HfO₂ with an oxide layer of 75% Sm and 25% P", "family": "dipole layers between amorphous silica and largely crystalline hafnia", "design": {"dopant": "Sm", "codopant": "P", "share": 25}, "added_cations_1e14_per_cm2": {"P": 1.81, "Sm": 5.44}, "method": "Learned potentials made this structure. NEP89 quenched the two films, and PET-MAD relaxed them, and then, with every mass set to 25 u, melted the middle of the stack at 5000 K, held it at 3200 K for 4.5 ps, cooled it to 1400 K in 9 ps and then to 100 K, and relaxed it. r²SCAN in our DFT code at 500 eV (PAW, Γ point, dipole correction) then relaxed it for up to 12 steps, towards 0.12 eV/Å. Atoms tagged 0 stayed where the potentials put them, and those tagged 2 moved as one body. The undoped stacks' and crystalline oxides' values were calculated beforehand in our DFT code, with the same PAW files. A threshold shift is the vacuum step of a blank, which is the same stack with a layer of HfO₂, less this stack's. The learned potential is poor for open 4f shells, so it melted Y in place of Sm, and only the DFT relaxation tells the two apart. There Sm is trivalent, with its 4f electrons held in the core, so their levels are left out of the gap. In trials with P alone, no chain of bonds joined the silica to the hafnia in 3 of 16 cells. The shift of such a cell is that of two separate faces with the oxide between them, and not of a bonded gate stack.", "check_against_measurements": "This method missed its check: for six elements, differences between mean shifts were 0.32 V off, where 0.25 was allowed and predicting no change gives 0.44. That supports a large change's direction, and not its size. The other quantities are unchecked. No measured shift was compared for P. No measured shift was compared for Sm.", "limits": "There is no silicon channel, gate metal or fixed charge, and the layer was put at the interface by hand. The potentials have no explicit long-range electrostatics. PET-MAD's energies favour large dipoles more than r²SCAN's do, so it probably exaggerates differences between layers. The slab's free faces can set its gap. The melt's height is fixed by an assumed volume for each oxide, which the added thickness mostly repeats.", "note": "This is one small glass. Its step scatters from glass to glass by 0.6 to 1.2 V, depending on the layer, so only the mean of many is a prediction. A state's shares are as our DFT code divides it among the atoms, and another division would give other shares.", "caution": "Some of these results are doubtful; see the notes after them.", "zero_of_the_shifts": "The blank only adds HfO₂ to HfO₂, which should shift nothing, yet its vacuum step lies 0.26 ± 0.05 V from that of the stack with no layer, for an unknown cause. So the zero of these shifts is unsure by about that much, and those from the blank were mostly more negative than the measured ones.", "threshold_shift_of_all_cells_V": {"mean": -0.531, "standard_error": 0.08, "cells": 126, "mean_from_the_stack_with_no_layer": -0.278}, "r2SCAN": {"vacuum_step_hafnia_less_silica_eV": -0.04, "slab_gap_eV": 4.051, "highest_filled_state_shares": {"O": 0.95, "Si": 0.0, "Hf": 0.04, "Sm": 0.0, "P": 0.0}, "lowest_empty_state_shares": {"O": 0.68, "Si": 0.19, "Hf": 0.06, "Sm": 0.07, "P": 0.0}, "threshold_shift_V": -1.19, "largest_force_left_eV_per_angstrom": 1.389, "dopants": {"P": {"effective_coordination_number": 3.98, "oxygen_bond_angstrom": 1.543, "share_of_its_oxygens_on_Si": 0.0, "share_of_its_oxygens_on_Hf": 0.62}, "Sm": {"effective_coordination_number": 5.24, "oxygen_bond_angstrom": 2.331, "share_of_its_oxygens_on_Si": 0.27, "share_of_its_oxygens_on_Hf": 0.67}}, "Si_O_Si_bridges": 45, "oxygens_on_one_Si": 6, "O_O_bonds": 0}, "structure_from_the_learned_potentials": {"cell_angstrom": [10.5, 10.5, 30.0], "elements": "O Si O O Si Si O O O O O Si O Si O Si O O Si O O O O Si Si O Si O Si O Si O O O Si Si O O Si O O O Si O Si O Si Si Si O O O Si Si O O O Si O O O O O O O Si O O O O O O O O O Hf Hf O O O O O O O O Hf O O O O O O O Hf O O O O O O Hf Hf O O O O Hf O Hf Hf O O O Hf Hf O O O O Hf O O O Hf O Hf O O O Hf Hf Hf O Hf O Hf O Hf Hf Hf Hf O O Hf O O Sm O O Sm O O O O Sm O Sm O O P O O O Sm P Sm", "tags": "1000001100100110001011011011110010101011100100010011000011100010000010102122111222221221122212122111122111111221111212211121222222222211112211111111111111111111111111", "positions_angstrom": [[8.482, 9.353, 9.786], [5.124, 1.172, 6.408], [5.323, 3.706, 8.746], [8.865, 1.651, 6.111], [7.66, 2.62, 6.63], [10.136, 1.412, 7.081], [7.337, 2.014, 12.838], [3.683, 0.419, 10.71], [8.237, 4.099, 6.377], [4.528, 6.225, 8.752], [10.129, 9.628, 11.902], [8.641, 9.618, 8.238], [7.549, 8.554, 5.386], [3.673, 0.145, 12.339], [4.465, 4.377, 12.463], [0.167, 6.698, 8.772], [8.772, 8.165, 7.536], [3.753, 8.69, 9.213], [2.933, 9.997, 9.574], [9.89, 0.076, 7.959], [10.36, 3.651, 10.745], [4.368, 1.234, 13.351], [0.75, 8.021, 7.976], [9.801, 8.022, 11.577], [0.912, 10.46, 11.33], [2.434, 0.303, 8.272], [7.304, 8.858, 10.793], [8.185, 7.88, 11.78], [3.105, 4.434, 11.635], [3.241, 4.252, 10.049], [5.025, 7.752, 8.796], [9.002, 6.321, 5.567], [6.121, 1.924, 10.5], [10.246, 2.674, 8.11], [0.465, 3.387, 12.276], [6.013, 2.256, 8.943], [10.277, 2.19, 13.038], [3.163, 4.462, 7.349], [10.052, 2.336, 9.825], [2.247, 5.849, 11.79], [6.982, 10.245, 11.574], [3.552, 1.296, 6.028], [1.809, 5.321, 7.046], [4.356, 9.287, 12.81], [9.44, 5.14, 6.596], [1.423, 5.681, 8.599], [2.34, 0.419, 6.662], [1.195, 6.119, 12.964], [8.935, 7.883, 5.927], [7.305, 10.165, 7.513], [1.626, 9.409, 10.34], [0.266, 4.776, 13.205], [4.047, 4.688, 8.74], [1.264, 8.144, 6.427], [5.156, 1.198, 8.046], [0.493, 4.634, 6.326], [6.158, 8.079, 9.965], [7.37, 1.345, 11.37], [8.672, 1.662, 10.427], [9.471, 5.82, 8.073], [0.996, 1.225, 6.256], [10.416, 8.448, 5.523], [0.198, 7.409, 12.81], [2.024, 6.709, 6.18], [6.22, 2.295, 5.918], [6.49, 9.203, 6.465], [7.465, 2.416, 8.234], [5.609, 8.139, 7.32], [10.263, 7.198, 10.263], [2.268, 9.375, 6.139], [0.654, 1.258, 10.409], [5.518, 10.246, 5.73], [4.302, 5.045, 24.564], [0.474, 0.621, 15.541], [6.786, 10.294, 22.796], [8.261, 3.294, 24.183], [6.616, 7.512, 17.488], [7.994, 0.774, 19.259], [8.677, 7.738, 17.325], [1.536, 3.291, 22.797], [4.304, 8.543, 24.56], [6.783, 3.295, 22.801], [9.508, 3.303, 22.596], [4.304, 1.544, 24.561], [0.509, 8.142, 16.357], [5.671, 5.045, 23.091], [4.261, 10.296, 22.604], [0.28, 5.062, 20.96], [7.52, 0.104, 15.349], [1.536, 6.791, 22.8], [1.862, 1.539, 24.611], [9.556, 1.546, 24.549], [4.462, 2.855, 18.852], [0.422, 5.041, 23.082], [3.04, 9.448, 17.991], [7.116, 8.545, 24.612], [1.861, 5.039, 24.612], [2.569, 5.993, 17.066], [0.067, 1.492, 20.97], [6.128, 1.58, 20.978], [1.321, 5.172, 15.833], [0.426, 8.54, 23.08], [4.257, 6.796, 22.605], [0.217, 10.46, 18.705], [5.532, 8.39, 20.956], [2.727, 5.576, 19.93], [0.445, 1.512, 17.387], [1.939, 6.392, 14.357], [4.414, 6.773, 20.455], [0.426, 1.54, 23.079], [7.116, 1.543, 24.611], [0.43, 8.74, 20.91], [8.036, 3.747, 19.926], [9.514, 10.243, 20.347], [6.135, 3.301, 20.003], [1.862, 8.542, 24.611], [8.048, 9.012, 20.555], [6.785, 6.794, 22.801], [1.538, 10.292, 22.794], [9.838, 3.357, 20.433], [4.42, 0.119, 19.763], [9.023, 1.8, 16.849], [9.554, 5.046, 24.556], [7.304, 0.817, 17.261], [9.556, 8.543, 24.552], [8.262, 6.792, 24.184], [4.256, 3.299, 22.606], [9.509, 6.795, 22.595], [7.114, 5.044, 24.614], [3.007, 3.29, 24.19], [8.262, 10.292, 24.181], [5.673, 1.543, 23.089], [9.512, 10.295, 22.595], [3.008, 10.29, 24.187], [0.375, 3.224, 18.754], [3.494, 7.895, 16.933], [6.539, 9.479, 18.156], [1.144, 6.813, 20.398], [3.008, 6.79, 24.19], [5.674, 8.544, 23.089], [6.417, 10.096, 20.238], [2.794, 8.011, 20.434], [5.52, 5.042, 20.828], [4.096, 0.935, 18.057], [5.426, 7.998, 16.03], [7.371, 3.473, 15.247], [5.486, 3.067, 13.759], [6.8, 5.399, 16.97], [6.716, 2.946, 17.632], [2.231, 10.039, 20.058], [1.961, 0.099, 12.625], [1.561, 3.347, 16.417], [2.089, 3.264, 12.174], [5.306, 0.823, 16.481], [1.224, 9.384, 14.63], [3.176, 9.102, 15.356], [5.306, 9.874, 14.701], [2.285, 1.54, 18.349], [10.104, 5.836, 16.579], [10.118, 7.256, 17.228], [4.912, 7.108, 18.459], [0.238, 7.101, 18.631], [5.072, 3.886, 15.858], [8.9, 1.704, 14.619], [6.491, 3.97, 16.46], [2.529, 3.878, 18.523]]}, "structure_after_r2SCAN": {"cell_angstrom": [10.5, 10.5, 30.0], "elements": "O Si O O Si Si O O O O O Si O Si O Si O O Si O O O O Si Si O Si O Si O Si O O O Si Si O O Si O O O Si O Si O Si Si Si O O O Si Si O O O Si O O O O O O O Si O O O O O O O O O Hf Hf O O O O O O O O Hf O O O O O O O Hf O O O O O O Hf Hf O O O O Hf O Hf Hf O O O Hf Hf O O O O Hf O O O Hf O Hf O O O Hf Hf Hf O Hf O Hf O Hf Hf Hf Hf O O Hf O O Sm O O Sm O O O O Sm O Sm O O P O O O Sm P Sm", "tags": "1000001100100110001011011011110010101011100100010011000011100010000010102122111222221221122212122111122111111221111212211121222222222211112211111111111111111111111111", "positions_angstrom": [[8.466, 9.332, 9.775], [5.124, 1.172, 6.408], [5.323, 3.706, 8.746], [8.865, 1.651, 6.111], [7.66, 2.62, 6.63], [10.136, 1.412, 7.081], [7.226, 1.976, 12.805], [3.611, 0.368, 10.703], [8.237, 4.099, 6.377], [4.528, 6.225, 8.752], [10.043, 9.612, 11.83], [8.641, 9.618, 8.238], [7.549, 8.554, 5.386], [3.499, -0.012, 12.298], [4.407, 4.314, 12.427], [0.167, 6.698, 8.772], [8.772, 8.165, 7.536], [3.753, 8.69, 9.213], [2.889, 9.966, 9.56], [9.89, 0.076, 7.959], [10.279, 3.688, 10.76], [4.266, 0.988, 13.285], [0.75, 8.021, 7.976], [9.771, 8.008, 11.543], [0.82, 10.454, 11.27], [2.434, 0.303, 8.272], [7.294, 8.824, 10.779], [8.165, 7.828, 11.756], [3.071, 4.419, 11.597], [3.199, 4.241, 10.012], [5.025, 7.752, 8.796], [9.002, 6.321, 5.567], [6.067, 1.873, 10.477], [10.246, 2.674, 8.11], [0.403, 3.417, 12.285], [6.013, 2.256, 8.943], [10.176, 2.272, 13.058], [3.163, 4.462, 7.349], [9.993, 2.362, 9.835], [2.289, 5.877, 11.774], [6.934, 10.198, 11.547], [3.552, 1.296, 6.028], [1.809, 5.321, 7.046], [3.975, 9.032, 12.705], [9.44, 5.14, 6.596], [1.423, 5.681, 8.599], [2.34, 0.419, 6.662], [1.311, 6.215, 12.982], [8.935, 7.883, 5.927], [7.305, 10.165, 7.513], [1.544, 9.404, 10.279], [0.391, 4.836, 13.287], [4.047, 4.688, 8.74], [1.264, 8.144, 6.427], [5.156, 1.198, 8.046], [0.493, 4.634, 6.326], [6.156, 8.042, 9.956], [7.307, 1.31, 11.359], [8.618, 1.656, 10.423], [9.471, 5.82, 8.073], [0.996, 1.225, 6.256], [10.416, 8.448, 5.523], [0.218, 7.418, 12.748], [2.024, 6.709, 6.18], [6.22, 2.295, 5.918], [6.49, 9.203, 6.465], [7.465, 2.416, 8.234], [5.609, 8.139, 7.32], [10.236, 7.172, 10.247], [2.268, 9.375, 6.139], [0.594, 1.279, 10.382], [5.518, 10.246, 5.73], [3.249, 4.204, 24.238], [-0.249, 0.151, 15.415], [5.733, 9.453, 22.47], [7.208, 2.454, 23.857], [6.159, 7.185, 17.629], [7.18, 0.09, 19.084], [8.07, 7.452, 16.843], [0.483, 2.45, 22.472], [3.251, 7.702, 24.235], [5.73, 2.454, 22.475], [8.456, 2.462, 22.27], [3.251, 0.703, 24.235], [-0.049, 7.742, 16.055], [4.618, 4.204, 22.765], [3.208, 9.455, 22.278], [-0.646, 4.27, 20.631], [7.061, -0.023, 15.267], [0.483, 5.95, 22.474], [0.809, 0.698, 24.285], [8.503, 0.706, 24.224], [3.854, 1.864, 18.491], [-0.63, 4.201, 22.757], [2.379, 8.357, 17.81], [6.063, 7.705, 24.286], [0.808, 4.198, 24.287], [2.023, 5.308, 16.763], [-0.87, 0.58, 20.665], [5.199, 0.786, 20.711], [0.706, 4.826, 15.403], [-0.627, 7.699, 22.754], [3.205, 5.956, 22.279], [-0.568, 9.607, 18.547], [4.603, 7.676, 20.666], [1.864, 4.863, 19.46], [-0.322, 0.664, 17.408], [1.951, 6.541, 14.411], [3.488, 6.016, 20.111], [-0.627, 0.7, 22.754], [6.064, 0.702, 24.285], [-0.658, 7.819, 20.617], [7.22, 2.964, 19.793], [8.543, 9.307, 19.969], [5.284, 2.548, 19.77], [0.809, 7.702, 24.285], [6.977, 8.048, 19.374], [5.732, 5.953, 22.475], [0.486, 9.451, 22.469], [9.023, 2.511, 20.153], [3.452, -0.552, 19.471], [8.401, 1.502, 16.92], [8.502, 4.206, 24.231], [6.581, 0.658, 17.107], [8.503, 7.702, 24.226], [7.209, 5.952, 23.858], [3.203, 2.459, 22.28], [8.456, 5.954, 22.27], [6.061, 4.203, 24.288], [1.954, 2.449, 23.864], [7.209, 9.452, 23.855], [4.62, 0.703, 22.763], [8.459, 9.454, 22.27], [1.956, 9.45, 23.861], [-0.108, 2.325, 18.65], [3.116, 7.063, 16.613], [5.334, 9.323, 17.783], [0.247, 5.983, 20.022], [1.955, 5.949, 23.864], [4.621, 7.704, 22.763], [5.34, 9.415, 19.905], [1.851, 7.214, 20.39], [4.526, 4.255, 20.517], [3.393, -0.252, 17.442], [5.071, 7.396, 15.944], [7.053, 3.363, 15.332], [5.267, 2.881, 13.809], [6.57, 5.147, 17.186], [6.109, 2.715, 17.562], [1.442, 9.311, 20.094], [1.811, 0.109, 12.572], [0.64, 3.044, 15.972], [2.018, 3.275, 12.118], [4.752, 0.754, 16.117], [1.009, 9.106, 14.545], [2.974, 9.122, 15.542], [5.064, 9.45, 14.655], [1.687, 0.724, 17.437], [9.453, 5.497, 16.024], [9.469, 6.854, 16.805], [4.311, 6.435, 18.248], [-0.516, 6.488, 18.214], [4.744, 3.985, 15.828], [8.652, 1.595, 14.657], [6.128, 3.854, 16.5], [2.003, 3.094, 17.944]]}, "notes_on_the_results": {"known_limit": "Where our DFT code holds a lanthanide's 4f shell in the core, it uses pslibrary's PAW files with an added f projector. That projector was set by agreement with VASP, so a repeat in VASP isn't wholly independent. "}, "run_times": ["melt and quench of 2 cells with the learned potential PET-MAD, 64 runs (166 atoms): 2,978 to 6,451 s each on 4 vCPUs (AMD EPYC, Intel Xeon).", "r²SCAN relaxation in our DFT code, 128 runs (166 atoms): 169 to 1,270 s each on 16 vCPUs (AMD EPYC, Intel Xeon).", "HSE06 single point in our DFT code, 3 runs (166 atoms): 434 to 578 s each on 16 vCPUs (AMD EPYC)."]}